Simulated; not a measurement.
{"formula": "PbTiO3", "space_group": "C2/c", "property": "point defect", "of": {"defect": "O vacancy", "site": ["O", "8f", 0.102, 0.323, 0.4198]}, "method": {"name": "DD-RSH-CAM supercell at one k-point, with the atoms held where r²SCAN left them after a search in PBEsol, and corrected for its size", "program": "VASP 6.6.1, with our DFT code for the band gap and the permittivities, and pydefect 0.10.1 for the correction", "known_error": "Seven anion vacancies' levels were 0.2 eV from measured ones on average."}, "notes": ["The remaining notes are on the crystal's structure and ground state.", "In a wide-gap oxide of Ti, V, Nb, Ta, Mo or W, the gap in r²SCAN is typically 0 to 15% below the measured edge of absorption, by our tests."], "caution": "Some of these results are doubtful; see the notes after them.", "values": {"host_band_gap_eV": 4.75, "stable_charges": [2, 0], "further_charges_may_be_stable": true, "transition_levels": [{"charges": "+2/0", "above_valence_band_eV": 3.65, "below_conduction_band_eV": 1.09}]}, "structure": {"cell": {"a": 10.282, "b": 11.968, "c": 5.163, "beta": 88.39}, "sites": [["Pb", "8f", 0.1973, 0.1523, 0.2499], ["Ti", "4e", 0, 0.4304, 0.25], ["Ti", "4e", 0, 0.6977, 0.25], ["O", "8f", 0.0962, 0.4388, 0.9158], ["O", "8f", 0.102, 0.323, 0.4198], ["O", "8f", 0.1381, 0.2159, 0.8516]], "relaxed_in": "r²SCAN", "starting_structure": "a calculated one from the Alexandria database"}, "ground_state": {"method": "r²SCAN", "program": "our DFT code", "energy_above_hull_meV_per_atom": 44, "magnetic_order": "none"}, "notes_on_the_results": {"notes": ["Charges from +2 to 0 were calculated, in a supercell of 60 atoms whose images lie 9.5 Å apart. There, at one mean-value k-point, away from Γ, VASP relaxed eight defect structures with PBEsol, and then, with r²SCAN, the best at each charge that the defect held. A relaxation stops, often at its first step in the second functional, once it is predicted to gain under 4 meV more in the first or 8 meV in the second, and that gain is counted. One that runs out of steps may have up to 50 meV left. The size correction (after Kumagai and Oba) uses a static permittivity of 22 to 56 by axis. Of three sites it is on the one that is lowest at a charge of +2, by 0.02 and 0.14 eV in PBEsol. Its other charges were started only there, and on another site its levels may differ.", "VASP then ran DD-RSH-CAM on four of the defect's structures and on the perfect cell, with the atoms held. Those are the states that were stable in r²SCAN or might become so, and the hybrid hasn't tested any other charge. The valence-band top is the perfect cell's highest level, moved by r²SCAN's step from its k-point to the true top, and the gap of 4.7 eV is DD-RSH-CAM's by our DFT code. These values leave out spin–orbit coupling, which narrows the ground state's gap by 0.09 eV. DD-RSH-CAM's share of exact exchange falls from 100% at short range to 20% at long range, which is the inverse of the crystal's electronic permittivity, and is half way between at 0.4 Å. Where a band edge is made of d levels whose shell isn't full, DD-RSH-CAM's gap can be far too wide: by 1 to 3 eV in the monoxides from MnO to NiO (Liu et al., 2020, J. Phys.: Condens. Matter 32, 015502). In our tests it is 0.7 eV too wide in TiO₂, whose shell is empty, and in LiCoO₂, whose cobalt has no moment, it is 6.5 eV where HSE06 gives 4.2.", "As the Fermi level rises through the gap, the defect's charge goes from +2 to 0. (+2/0) lies 3.65 eV above the valence-band top and 1.09 eV below the conduction-band bottom. It takes more than one electron at once (negative U), and there the charge +1 lies 0.11 eV higher. No negative state was found to be stable in the gap.", "Counting from the valence-band top, the study from r²SCAN's energies, in HSE06's gap of 3.9 eV, has (+2/0) at 2.98 eV. That puts (+2/0) 0.88 eV below HSE06's conduction-band bottom.", "At a charge of +2, its 2 nearest Ti (at first 1.89 to 1.99 Å away) move about 0.25 Å outwards. At a charge of 0, its 2 nearest Ti (at first 1.89 to 1.99 Å away) move about 0.15 Å outwards.", "No run was made at a negative charge, since the search stops where PBEsol shows no level of the defect's own for more electrons, so such a state isn't ruled out.", "The remaining notes are on the crystal's structure and ground state.", "The crystal's relaxation moved far from the starting structure.", "The crystal lies 44 meV per atom above another structure of this formula, a measured one (COD 2107521) in space group P4mm."]}, "run_times": {"this_property": ["Our DFT code, r²SCAN DFPT permittivity and Born charges with their ground state (20 atoms, 30 k-points, further k-points of its own for the field's response): 13 s on 16 vCPUs (AMD EPYC).", "Our DFT code, RPA@r²SCAN dielectric matrix at one q-point with its ground state (20 atoms, 2 k-points, 1,324 empty bands, 150 eV screening cutoff): 49 s on 16 vCPUs (Intel Xeon).", "Our DFT code, DD-RSH-CAM single point (20 atoms, 16 k-points): 73 s on 16 vCPUs (Intel Xeon).", "Our DFT code, DD-RSH-CAM's screened stand-in single point with band energies (20 atoms, 16 k-points, bands at 3 k-points): 3.1 min on 16 vCPUs (Intel Xeon).", "Our DFT code, r²SCAN single point (20 atoms, 30 k-points): 6 s on 4 vCPUs (AMD EPYC).", "Our DFT code, HSE06 single point with band energies (20 atoms, 16 k-points, bands at 3 k-points): 80 s on 16 vCPUs (Intel Xeon).", "Our DFT code, r²SCAN single point with band energies (20 atoms, 54 k-points, bands at 4 k-points): 16 s on 4 vCPUs (Intel Xeon).", "Our DFT code, r²SCAN DFPT Γ-point phonons, permittivity and Born charges with their ground state (20 atoms, 30 k-points, further k-points of its own for the field's response): 29 s on 16 vCPUs (AMD EPYC).", "pydefect, finite-size charge corrections, 14 runs: 2 to 5 s each on 4 vCPUs, summing to 32 s.", "Its runs, timed or not, include those on the perfect crystal, and the semilocal search for the defect's structures."]}}